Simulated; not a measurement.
{"formula": "SrLaCoFeO6", "space_group": "Cm", "property": "orbital make-up of the electronic states", "method": {"name": "r²SCAN+U (U = 2.3 eV on Co and 2.5 eV on Fe), with Löwdin's projections of the states", "program": "our DFT code", "known_error": "In our tests on eleven compounds of Cr to Ni, VASP's U, which acts on other orbitals than our DFT code's, gave the d states 1 to 9 points more of the valence edge, in one made the lowest empty state another band's, and moved the d states' centre up by up to 0.4 eV and the anion's p down by up to 0.6 in the five where those were compared, while another choice of orbitals often changes a share by 10 to 60% of itself."}, "notes": ["Our DFT code projects the states on free atoms' orbitals, made orthogonal by Löwdin's method, and our own script averages over energy, so counts and shares are approximate.", "A shell's centre is the mean energy of the middle 80% of its filled states, over all its element's atoms, and its marks are the means around their 10% and 90% points. Its count includes its share of the bonds, so a formally empty shell has one too.", "What a shell has below the lowest energy that is counted, as in the 2s bands of N, O and F, is left out, so its count can be short.", "Energies are from the valence-band top, and states are counted down to −12 eV. A shell may have gaps between its marks, so its centre is a mean and needn't be a level. Weight in a distant band can pull a mark far out, and the centre too.", "The U lowers the filled states of the shell that it acts on and raises the empty ones, so these figures depend on its size.", "The shares of the highest filled and the lowest empty state are means over any states that are degenerate with them. Those within 0.3 eV can differ, since a flatter band nearby can outweigh that state.", "The rest of the states lies in shells that aren't named, such as most elements' outer s, or in no orbital, as between the atoms. Most metals' empty p shells aren't projected on, so their neighbours' counts and shares take in part of that weight.", "The empty d shell of Sr is projected on for the shares, and not for the counts.", "The d shells of Sr and La are wide enough to take in part of the neighbours' states, so their weight in the filled states can be too high.", "The f shell of La is empty in the free atom, so its count is mixed in from other states, and its weight in the filled states depends much on the projection.", "The remaining notes are on the crystal's structure and ground state.", "In our tests on oxides, the gap in r²SCAN with a U missed measured ones by 0.5 eV on average, and was about as often too wide as too narrow.", "r²SCAN+U can choose the wrong magnetic order, or give one to a crystal that really has none."], "caution": "The crystal's structure or ground state is in some doubt; see the notes after the results.", "structure": {"cell": {"a": 9.417, "b": 5.428, "c": 5.477, "beta": 125.46}, "sites": [["Sr", "2a", 0, 0, 0], ["La", "2a", 0.4993, 0, 0.4966], ["Co", "2a", 0.75, 0, 0.2497], ["Fe", "2a", 0.2496, 0, 0.7493], ["O", "2a", 0.5025, 0, 0.9518], ["O", "2a", 0.9969, 0, 0.5355], ["O", "4b", 0.2261, 0.2569, 0.4754], ["O", "4b", 0.2732, 0.2499, 0.0308]], "relaxed_in": "r²SCAN+U (U = 2.3 eV on Co and 2.5 eV on Fe)", "starting_structure": "a calculated one from the Materials Project"}, "values": {"filled_shells": {"La 5d": {"electrons_per_atom": 1.1, "centre_eV": -3.18, "lower_mark_eV": -5.6, "upper_mark_eV": -1.4}, "La 4f": {"electrons_per_atom": 0.2, "centre_eV": -2.27, "lower_mark_eV": -4.9, "upper_mark_eV": -1.0}, "Co 3d": {"electrons_per_atom": 6.9, "centre_eV": -4.01, "lower_mark_eV": -6.1, "upper_mark_eV": -1.1}, "Fe 3d": {"electrons_per_atom": 5.6, "centre_eV": -6.09, "lower_mark_eV": -7.3, "upper_mark_eV": -2.3}, "O 2p": {"electrons_per_atom": 5.0, "centre_eV": -2.8, "lower_mark_eV": -5.6, "upper_mark_eV": -1.0}}, "shares_within_0.3_eV_of_the_valence_band_top_percent": {"O 2p": 79, "Fe 3d": 15, "Co 3d": 2, "the rest": 3}, "shares_within_0.3_eV_of_the_conduction_band_bottom_percent": {"O 2p": 48, "Co 3d": 38, "Fe 3d": 3, "the rest": 10}, "shares_of_the_highest_filled_state_percent": {"O 2p": 80, "Fe 3d": 17, "the rest": 2}, "shares_of_the_lowest_empty_state_percent": {"Co 3d": 42, "O 2p": 41, "Fe 3d": 3, "La 4f": 1, "the rest": 13}, "other_spins_edge_below_the_valence_band_top_eV": 0.56, "other_spins_edge_above_the_conduction_band_bottom_eV": 0.74, "top_and_bottom_have_opposite_spins": false}, "ground_state": {"method": "r²SCAN+U", "program": "our DFT code", "energy_above_hull_meV_per_atom": 2, "magnetic_order": "ferromagnetic"}, "notes_on_the_results": {"notes": ["The remaining notes are on the crystal's structure and ground state.", "The crystal's relaxation began in space group R3m with 20 atoms in the primitive cell, and didn't keep that symmetry.", "The electrons with a U may settle in several states, and this is the lowest that a search found in this cell."]}, "run_times": {"this_property": ["Our DFT code, r²SCAN+U single point with density of states, 2 runs (80 atoms, 54 k-points, 200-point k-mesh for the density of states, spin-polarised): 54 to 62 min each on 16 vCPUs (AMD EPYC).", "Of these, the runs added for the analysis of the shells (methods run: r²SCAN+U) used 17 vCPU-hours.", "Of these, the runs added for the analysis of the band edges (methods run: r²SCAN+U) used 14 vCPU-hours.", "A calculation may also rest on runs that weren't added for it."]}}